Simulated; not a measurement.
{"formula": "Pd2ZrSn", "space_group": "Fm-3m", "property": "phonon-limited electrical resistivity", "method": {"name": "An attempt at harmonic phonons and their coupling to the electrons by linear response in PBEsol, with spin–orbit coupling", "program": "dft", "known_error": "In our tests on 16 heavy metals it gave 0.6 to 1.3 times the measured resistivities, and typically 0.85 times."}, "notes": ["The second relaxation has no spin–orbit coupling.", "It's in PBEsol since we don't run r²SCAN's linear response with spin–orbit coupling."], "values": {"resistivity_300K_microohm_cm": null}, "structure": {"cell": {"a": 6.593}, "sites": [["Pd", "8c", 0.25, 0.25, 0.25], ["Zr", "4a", 0, 0, 0], ["Sn", "4b", 0.5, 0.5, 0.5]], "relaxed_in": "r²SCAN", "starting_structure": "a calculated one from the Materials Cloud three-dimensional crystals database, as copied in the data set Massive Atomic Diversity"}, "ground_state": {"method": "r²SCAN", "program": "dft", "energy_above_hull_meV_per_atom": 47, "magnetic_order": "none"}, "notes_on_the_results": {"notes": ["No value is given. In PBEsol it has an imaginary harmonic phonon, of 4.7i meV at q = (0.67, 0.67, 0) in the reciprocal axes of the cell that is given. The crystal may distort, or be held by its atoms' own motion, or the functional may be wrong. A mode this small can also come from too few k-points. In that phonon, Pd has 74% of the atoms' mean square displacement and Sn 17%. Of the mean square motion between Pd and its nearest neighbours (Sn and Zr), 6% is along the bonds and the rest across them. For the linear response, the crystal was first relaxed again in PBEsol, where its volume is 2.1% smaller."]}, "run_times": {"this_property": ["PBEsol single point (4 atoms, 5×5×5 k-mesh): 5 s on 4 vCPUs (Intel Xeon).", "PBEsol relaxation, 2 runs (4 atoms): 8 s (8×8×8 k-mesh, 5 steps) and 15 s (14×14×14 k-mesh, 4 steps) on 4 vCPUs (Intel Xeon).", "PBEsol+SOC DFPT electron–phonon coupling with its ground state, Boltzmann resistivity and Eliashberg equations, stopped early after an imaginary phonon (4 atoms, 9×9×9 k-mesh, 3×3×3 q-mesh): 2.4 min on 60 vCPUs (Intel Xeon).", "Together these used 2.4 vCPU-hours."]}}